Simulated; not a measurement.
{"material": "Zn(0001) on KBr(001) (rock salt structure)", "family": "metal films on oxides and halides", "design": {"metal": "Zn(0001)", "substrate": "KBr(001)"}, "interface": "Zn(0001) on KBr(001) (rock salt structure)", "metal_structure": "hcp", "model": "A clean film on a clean face, at 0 K. It is strained to a common cell with at least six of its atoms to a layer, and never to a smaller one or a multiple of that, even where the two lattices match, so it usually meets the face at many different sites. The work of adhesion is the work to part them, or twice the metal's surface energy if that is less. The contact angle follows from it by the Young–Dupré equation.", "method": "r²SCAN+rVV10 with PAW, in the DFT code. The learned potential PET-MAD searched for the face's reconstruction and the film's placing, and DFT relaxed the lowest that it found, with the ceramic's lower half held and the film's outer layers rigid. There is no dipole correction. Each material's crystal, the ceramic's surface energy and the metal's were calculated once beforehand, and aren't among this design's timed runs. The crystals are from the DFT code, and a surface energy whose method isn't given above is from the DFT code.", "check_against_measurements": {"summary": "The work of adhesion was compared with published wetting, mostly read at second hand (Harding 1970, Ogino 1973, Li 1992, Gladkikh 2015, and others). Nearly all is of liquid drops, whose works were divided by 0.78, the median ratio of the liquids' measured tensions to the calculated surface energies. On 46 pairs, changes were 0.73 J/m² off, against 0.84 for predicting none, but changes of substrate alone were no better than predicting none, and Fe, Co and Ni on silica came out about 1 J/m² too low. So the least change is supported only for a change of metal. A single contact angle, fitted to all pairs, does better, at 0.60. Pairs that reacted in the laboratory were left out, though some are allowed here, such as Ti on MgO. The angle was not scored, and the height and the barrier are unchecked. Three pairs that were found later, on Y₂O₃ and BaTiO₃, were missed by 0.4 to 0.6 J/m², and leave those figures nearly as they are. Only 16 of the listed crystals were compared, so the rest are unchecked, as are films of Sb, Bi and compounds.", "properties": {"work of adhesion": {"bar": "missed, with an error in a change of 0.73 J/m² where at most 0.45 was allowed, and 73% of signs right where 80% were needed", "least_change_taken_as_resolved": "0.8 J/m²"}}, "failed": {"a work of adhesion's change between two substrates": "an error in a change of 0.68 J/m², against a bar of 0.45 and 0.60 for predicting no change"}}, "work_of_adhesion_J_per_m2": 0.3, "work_to_part_J_per_m2": 0.3, "work_to_part_before_sides_relax_J_per_m2": 0.34, "work_to_part_by_PET_MAD_J_per_m2": 0.17, "given_back_as_sides_relax_J_per_m2": {"film": 0.04, "ceramic": 0.0}, "contact_angle_degrees": 119, "metal_surface_energy_J_per_m2": 0.58, "ceramic_surface_energy_mean_of_both_faces_J_per_m2": 0.19, "first_layer_above_highest_ceramic_atom_angstrom": 3.31, "first_layer_to_nearest_ceramic_atom": {"Zn–Br": {"least_angstrom": 3.0, "mean_angstrom": 3.92, "film_atoms": 14, "film_atoms_near_the_least": 2, "near_means_within_angstrom": 0.35}, "Zn–K": {"least_angstrom": 3.48, "mean_angstrom": 3.94, "film_atoms": 14, "film_atoms_near_the_least": 5, "near_means_within_angstrom": 0.35}}, "in_the_top_angstrom_of_a_cell_of_the_bare_face": "1 Br and 1 K", "area_angstrom2": 85.5, "film_principal_strains": [0.0195, 0.0091], "angle_as_laid_between_film_shortest_in_plane_bond_and_face_shortest_repeat_degrees": 0.0, "k_mesh": [6, 2, 1], "electron_barrier_with_HSE06_edges_eV": 2.72, "ceramic_HSE06_gap_on_its_mesh_eV": 5.69, "barrier_range_over_the_middle_atoms_eV": 0.18, "barrier_definition": "The bulk's HSE06 conduction edge, lined up on the electrostatic potential at the slab's middle atoms, less the slab's r²SCAN+rVV10 Fermi level. The range is the span of those atoms' line-ups. That span is between single sites of a thin, relaxed slab, and isn't the mean's error. In 173 test designs the innermost atoms alone moved the mean by at most about 0.25 eV.", "crystals": ["KBr is indexed in Fm-3m, with a = 6.537 Å, as DFT relaxed it. It started from the Crystallography Open Database's entry 9008650, which PET-MAD relaxed first."], "structure_relaxed_by_PET_MAD": {"cell_angstrom": [[4.622, 0.0, 0.0], [0.0, 18.488, 0.0], [0.0, 0.0, 28.111]], "elements": ["Br", "Br", "Br", "Br", "K", "K", "K", "K", "Br", "Br", "Br", "Br", "K", "K", "K", "K", "Br", "Br", "Br", "Br", "K", "K", "K", "K", "Zn", "Zn", "Zn", "Zn", "Zn", "Zn", "Zn", "Zn", "Zn", "Zn", "Zn", "Zn", "Zn", "Zn", "Zn", "Zn", "Zn", "Zn", "Zn", "Zn", "Zn", "Zn", "Zn", "Zn", "Zn", "Zn", "Zn", "Zn", "Zn", "Zn", "Zn", "Zn", "Zn", "Zn", "Zn", "Zn", "Zn", "Zn", "Zn", "Zn", "Zn", "Zn", "Zn", "Zn", "Zn", "Zn", "Zn", "Zn", "Zn", "Zn", "Zn", "Zn", "Zn", "Zn", "Zn", "Zn"], "positions_angstrom": [[2.312, 2.307, 5.5], [2.312, 6.929, 5.5], [2.312, 11.551, 5.5], [2.312, 16.173, 5.5], [0.002, 18.483, 5.517], [0.002, 4.617, 5.517], [0.002, 9.239, 5.517], [0.002, 13.861, 5.517], [0.0, 0.0, 8.8], [0.0, 4.622, 8.8], [0.0, 9.244, 8.8], [0.0, 13.866, 8.8], [2.311, 2.311, 8.8], [2.311, 6.933, 8.8], [2.311, 11.555, 8.8], [2.311, 16.177, 8.8], [2.29, 2.343, 12.124], [2.29, 6.948, 12.052], [2.291, 11.516, 12.065], [2.291, 16.143, 12.133], [-0.02, 0.001, 12.177], [-0.021, 4.674, 12.13], [-0.019, 9.224, 12.114], [-0.02, 13.797, 12.154], [4.57, 1.384, 15.589], [6.883, 0.05, 15.555], [4.57, 3.994, 15.608], [6.881, 2.677, 15.141], [4.567, 6.654, 15.555], [6.881, 5.31, 15.514], [4.571, 9.303, 15.618], [6.88, 7.978, 15.419], [4.569, 11.946, 15.565], [6.881, 10.633, 15.349], [4.569, 14.605, 15.607], [6.881, 13.289, 15.523], [4.571, 17.211, 15.593], [6.882, 15.915, 15.117], [5.353, 2.69, 17.905], [7.652, 1.379, 17.912], [5.352, 5.326, 17.908], [7.65, 4.003, 17.92], [5.349, 7.976, 17.907], [7.654, 6.654, 17.898], [5.349, 10.616, 17.904], [7.647, 9.297, 17.919], [5.353, 13.264, 17.911], [7.652, 11.935, 17.898], [5.354, 15.901, 17.904], [7.651, 14.588, 17.921], [5.355, 0.05, 17.914], [7.652, 17.21, 17.914], [4.576, 1.375, 20.24], [6.887, 0.054, 20.24], [4.576, 4.016, 20.24], [6.887, 2.696, 20.24], [4.576, 6.657, 20.24], [6.887, 5.337, 20.24], [4.576, 9.299, 20.24], [6.887, 7.978, 20.24], [4.576, 11.94, 20.24], [6.887, 10.619, 20.24], [4.576, 14.581, 20.24], [6.887, 13.26, 20.24], [4.576, 17.222, 20.24], [6.887, 15.902, 20.24], [5.346, 2.696, 22.61], [7.657, 1.375, 22.61], [5.346, 5.337, 22.61], [7.657, 4.016, 22.61], [5.346, 7.978, 22.61], [7.657, 6.657, 22.61], [5.346, 10.619, 22.61], [7.657, 9.298, 22.61], [5.346, 13.26, 22.61], [7.657, 11.94, 22.61], [5.346, 15.902, 22.61], [7.657, 14.581, 22.61], [5.346, 0.054, 22.61], [7.657, 17.222, 22.61]]}, "structure_relaxed_by_DFT": {"cell_angstrom": [[4.622, 0.0, 0.0], [0.0, 18.488, 0.0], [0.0, 0.0, 28.111]], "elements": ["Br", "Br", "Br", "Br", "K", "K", "K", "K", "Br", "Br", "Br", "Br", "K", "K", "K", "K", "Br", "Br", "Br", "Br", "K", "K", "K", "K", "Zn", "Zn", "Zn", "Zn", "Zn", "Zn", "Zn", "Zn", "Zn", "Zn", "Zn", "Zn", "Zn", "Zn", "Zn", "Zn", "Zn", "Zn", "Zn", "Zn", "Zn", "Zn", "Zn", "Zn", "Zn", "Zn", "Zn", "Zn", "Zn", "Zn", "Zn", "Zn", "Zn", "Zn", "Zn", "Zn", "Zn", "Zn", "Zn", "Zn", "Zn", "Zn", "Zn", "Zn", "Zn", "Zn", "Zn", "Zn", "Zn", "Zn", "Zn", "Zn", "Zn", "Zn", "Zn", "Zn"], "positions_angstrom": [[2.312, 2.307, 5.5], [2.312, 6.929, 5.5], [2.312, 11.551, 5.5], [2.312, 16.173, 5.5], [0.002, 18.483, 5.517], [0.002, 4.617, 5.517], [0.002, 9.239, 5.517], [0.002, 13.861, 5.517], [0.0, 0.0, 8.8], [0.0, 4.622, 8.8], [0.0, 9.244, 8.8], [0.0, 13.866, 8.8], [2.311, 2.311, 8.8], [2.311, 6.933, 8.8], [2.311, 11.555, 8.8], [2.311, 16.177, 8.8], [2.298, 2.343, 12.098], [2.302, 6.951, 12.039], [2.301, 11.527, 12.046], [2.298, 16.151, 12.107], [-0.013, 0.007, 12.097], [-0.011, 4.671, 12.07], [-0.009, 9.237, 12.058], [-0.012, 13.813, 12.076], [4.583, 1.377, 15.514], [6.892, 0.049, 15.48], [4.582, 4.0, 15.53], [6.896, 2.68, 15.132], [4.584, 6.653, 15.483], [6.892, 5.318, 15.439], [4.582, 9.299, 15.542], [6.893, 7.974, 15.359], [4.584, 11.942, 15.488], [6.894, 10.626, 15.326], [4.582, 14.595, 15.528], [6.892, 13.279, 15.45], [4.583, 17.213, 15.517], [6.897, 15.912, 15.1], [5.355, 2.692, 17.817], [7.651, 1.382, 17.809], [5.348, 5.33, 17.824], [7.648, 4.004, 17.82], [5.352, 7.974, 17.824], [7.656, 6.656, 17.801], [5.352, 10.62, 17.823], [7.648, 9.298, 17.823], [5.348, 13.264, 17.824], [7.655, 11.936, 17.801], [5.355, 15.901, 17.816], [7.648, 14.591, 17.82], [5.346, 0.052, 17.826], [7.65, 17.21, 17.812], [4.581, 1.373, 20.122], [6.892, 0.052, 20.122], [4.581, 4.014, 20.122], [6.892, 2.694, 20.122], [4.581, 6.655, 20.122], [6.892, 5.335, 20.122], [4.581, 9.297, 20.122], [6.892, 7.976, 20.122], [4.581, 11.938, 20.122], [6.892, 10.617, 20.122], [4.581, 14.579, 20.122], [6.892, 13.258, 20.122], [4.581, 17.22, 20.122], [6.892, 15.9, 20.122], [5.351, 2.694, 22.492], [7.662, 1.373, 22.492], [5.351, 5.335, 22.492], [7.662, 4.014, 22.492], [5.351, 7.976, 22.492], [7.662, 6.655, 22.492], [5.351, 10.617, 22.492], [7.662, 9.296, 22.492], [5.351, 13.258, 22.492], [7.662, 11.938, 22.492], [5.351, 15.9, 22.492], [7.662, 14.579, 22.492], [5.351, 0.052, 22.492], [7.662, 17.22, 22.492]]}, "run_times": ["search of a film's placings with PET-MAD (80 atoms): 27 s on 16 vCPUs (AMD EPYC).", "r²SCAN+rVV10 relaxation of a slab, 5 runs (24 to 80 atoms): 17 to 148 s each on 16 vCPUs (AMD EPYC).", "r²SCAN+rVV10 relaxation of a joined cell (80 atoms): 136 s on 16 vCPUs (AMD EPYC).", "r²SCAN+rVV10 relaxation of a bare slab, 2 runs (24 atoms): 20 to 56 s each on 16 vCPUs (AMD EPYC, Intel Xeon).", "r²SCAN+rVV10 relaxation of a bare film in the DFT code, 2 runs (56 atoms): 73 to 132 s each on 16 vCPUs (AMD EPYC, Intel Xeon).", "r²SCAN+rVV10 single point of a crystal (2 atoms): 5 s on 16 vCPUs (Intel Xeon).", "HSE06 single point of a crystal (2 atoms): 10 s on 16 vCPUs (Intel Xeon).", "r²SCAN+rVV10 single point of a joined cell (80 atoms): 30 s on 16 vCPUs (AMD EPYC)."]}